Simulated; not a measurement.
{"formula": "Li2PbSnI6", "space_group": "R3", "property": "orbital make-up of the electronic states", "method": {"name": "r²SCAN+rVV10, with Löwdin's projections of the states", "program": "our DFT code", "known_error": "In our tests on 61 crystals, our DFT code and VASP agreed within 0.05 eV on a centre and 1 point on a share nine times in ten, but another choice of orbitals often changes a share by 10 to 60% of itself, and typically moves a centre by 0.1 eV, or by 0.3 for an early metal's d and 0.7 for a metal's p."}, "notes": ["Our DFT code projects the states on free atoms' orbitals, made orthogonal by Löwdin's method, and our own script averages over energy, so counts and shares are approximate.", "A shell's centre is the mean energy of the middle 80% of its filled states, over all its element's atoms, and its marks are the means around their 10% and 90% points. Its count includes its share of the bonds, so a formally empty shell has one too.", "Energies are from the valence-band top, and states are counted down to −17 eV. A shell may have gaps between its marks, so its centre is a mean and needn't be a level. Weight in a distant band can pull a mark far out, and the centre too.", "The shares of the highest filled and the lowest empty state are means over any states that are degenerate with them. Those within 0.3 eV can differ, since a flatter band nearby can outweigh that state.", "The rest of the states lies in shells that aren't named, such as most elements' outer s, or in no orbital, as between the atoms. Most metals' empty p shells aren't projected on, so their neighbours' counts and shares take in part of that weight.", "These states are calculated without spin–orbit coupling, which would split I 5p, Pb 6p and Sn 5p.", "The remaining notes are on the crystal's structure and ground state.", "Without spin–orbit coupling, the gap in r²SCAN+rVV10 of a halide of Tl or Pb is typically about 10% too narrow.", "With spin–orbit coupling a gap in r²SCAN+rVV10 is usually too narrow, so it needn't be nearer the real one than the gap without."], "structure": {"cell": {"a": 7.738, "c": 20.94}, "sites": [["Li", "3a", 0, 0, 0], ["Li", "3a", 0, 0, 0.4962], ["Pb", "3a", 0, 0, 0.1859], ["Sn", "3a", 0, 0, 0.6833], ["I", "9b", 0.002, 0.371, 0.7538], ["I", "9b", 0.0038, 0.6261, 0.2549]], "relaxed_in": "r²SCAN+rVV10", "starting_structure": "a calculated one from the Alexandria database"}, "values": {"filled_shells": {"Pb 6s": {"electrons_per_atom": 2.0, "centre_eV": -7.41, "lower_mark_eV": -9.0, "upper_mark_eV": -2.0}, "Pb 6p": {"electrons_per_atom": 1.6, "centre_eV": null, "lower_mark_eV": null, "upper_mark_eV": -1.7}, "Sn 5s": {"electrons_per_atom": 2.0, "centre_eV": -5.41, "lower_mark_eV": -7.7, "upper_mark_eV": -0.4}, "Sn 5p": {"electrons_per_atom": 1.7, "centre_eV": null, "lower_mark_eV": null, "upper_mark_eV": -1.8}, "I 5p": {"electrons_per_atom": 5.4, "centre_eV": -1.99, "lower_mark_eV": -3.4, "upper_mark_eV": -0.9}}, "shares_within_0.3_eV_of_the_valence_band_top_percent": {"I 5p": 76, "Sn 5s": 19, "Pb 6s": 2, "Pb 6p": 2, "Sn 5p": 1, "the rest": 2}, "shares_within_0.3_eV_of_the_conduction_band_bottom_percent": {"Sn 5p": 38, "Pb 6p": 36, "I 5p": 14, "the rest": 12}, "shares_of_the_highest_filled_state_percent": {"I 5p": 71, "Sn 5s": 18, "Pb 6s": 6, "Pb 6p": 2, "Sn 5p": 2, "the rest": 2}, "shares_of_the_lowest_empty_state_percent": {"Sn 5p": 38, "Pb 6p": 37, "I 5p": 12, "the rest": 13}}, "ground_state": {"method": "r²SCAN+rVV10", "program": "our DFT code", "energy_above_hull_meV_per_atom": 26, "magnetic_order": "none"}, "notes_on_the_results": {"notes": ["Part of Pb 6p lies far down, among the s bands, which pull its lower mark down to −11.6 eV, and can pull its centre too, which comes out at −3.67 eV, so neither is given as a value.", "Part of Sn 5p lies far down, among the s bands, which pull its lower mark down to −11.3 eV, and can pull its centre too, which comes out at −3.69 eV, so neither is given as a value."]}, "run_times": {"this_property": ["Our DFT code, r²SCAN+rVV10 single point with density of states (10 atoms, 4×4×4 k-mesh, 9×9×9 k-mesh for the density of states): 59 s on 16 vCPUs (Intel Xeon)."]}}